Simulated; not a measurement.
{"film": "amorphous In–Zn oxide (In:Zn = 2:1)", "defect": "an oxygen vacancy", "method": "Plane-wave PAW DFT in VASP 6.6.1, with the potentials In_d, Ga_d_GW, Zn, O and H, at 450 eV, in a periodic amorphous cell of about 72 metal atoms, made self-consistent at the one k-point (¼, ¼, ¼). Each run begins with a rough one in PBEsol, which in a charged cell gives a BRMIX warning, as it starts from neutral atoms. Every run is a single point at a structure that r²SCAN relaxed in our DFT code, in a cell that a learned potential had quenched. A defect's structure is a minimum from a search about one site. It needn't be the lowest there, nor its charge the stable one. The cell has one defect for about 100 O, and a uniform background cancels any charge. Its O are matched to the perfect film's by the least movement, which also names any vacant site, and a distance from the defect is from the nearest of that site and its H. r²SCAN and LAK are meta-GGAs, and HSE06 is a screened hybrid. A quadrupole coupling, as NMR sees it, is C_Q = eQV_zz/h, where V_zz is the largest principal value in size of the electric field gradient at the nucleus, with the atoms at rest and no spin. η is that tensor's asymmetry, from 0 to 1, and near 1 the sign of C_Q means little. Q is 2.85783 for ²H, −25.58 for ¹⁷O, 772 for ¹¹⁵In, 107 for ⁷¹Ga and 122 for ⁶⁷Zn, in mb (Pyykkö, Mol. Phys. 116, 1328, 2018), the last good to 8%. The cores are frozen, so their polarisation is left out. The atoms described are any H, any hydroxyl's O, the nearest metal to any H on metal and, where electrons are trapped, the nearby metal or pair of metals whose spheres gain most s electrons in r²SCAN. Beside an H, those must also match the metals that hold the electrons in our DFT code. If that leaves no O or no metal, the most changed one is added, which is that within 4 Å whose 1s level the defect moves most, up or down. In, Ga and Zn count as bonded to O within 2.65, 2.35 and 2.5 Å, and to H within 2.45, 2.2 and 2.25, and H to O within 1.3. Sites with no such form, which can be most of them, give no value. Two sites that lead to one form count once, and a quantity is over those that have it in all its methods.", "film's_making": "The film is modelled by 8 cubic, periodic and stoichiometric cells of 168 atoms, with no surface and no hydrogen of their own. A learned potential cooled each from a melt, at 30 K/ps from 1,900 to 700 K, at no pressure. Most compositions were cooled more slowly, but those like this one then tend to crystallise. r²SCAN relaxed the cells to zero pressure, though a cube keeps a shear stress of about 1 GPa, and aged them: it put a vacancy (neutral, and +2) or a proton at each O, or a hydride beside each metal atom, relaxed, undid that and relaxed again, and kept any form that was over 0.04 eV lower with no O–O or metal–metal bond. A wider search can still find lower ones. A sputtered or ALD film isn't made so, and its structure may differ.", "known_errors": "Against PySCF's r²SCAN with all electrons in 11 small molecules, the gradients at In, Ga and Zn were on average 10 to 12% too small with the usual potentials, and 2 to 4% with semicore ones, which free the next s and p shells. With either they were about 4% too small at O, and 3% too large at H. In four cells of amorphous InGaZnO₄, semicore potentials raised In's by 10%, Ga's by 9% and Zn's by 4%. No value here is corrected for that. In five defects' cells with the usual potentials, a cutoff of 600 eV or four k-points moved an element's in r²SCAN by under 1% on average. No larger cell was tried, and no second code has repeated a film.", "lab_check": "Against seven measured couplings of Zn, Ga and O in crystalline oxides and hydroxides, r²SCAN's median miss was 20%, which misses our bar of 15%, LAK's 20% and HSE06's 18%. r²SCAN's were 20 to 26% too small at three Ga, 43% at the one Zn, and up to 17% too large at three O. With semicore potentials, which we tried afterwards, its median miss was 18%. We found none at In or H, or in a film.", "summary_of": "Quadrupole couplings", "density_g/cm³": 6.48, "cells": 8, "the size of ¹¹⁵In's C_Q at a metal with a share of the trapped electrons at charge 0, in MHz": {"values": 33, "how_many_of_those_are_of_a_form_that": {"is shallow in r²SCAN, and may ionise in a larger cell": 13, "leaves a lasting rearrangement of the film": 9, "relaxes to another structure in HSE06": 4}, "mean": {"r²SCAN": 213, "LAK": 221, "HSE06": 228}, "standard_deviation": {"r²SCAN": 77, "LAK": 79, "HSE06": 83}, "least": {"r²SCAN": 98, "LAK": 107, "HSE06": 103}, "most": {"r²SCAN": 429, "LAK": 435, "HSE06": 462}, "mean_by_the_atom's_neighbours,_or_for_a_hydroxyl's_H_by_its_O's": {"3 O (9 values)": {"r²SCAN": 249, "LAK": 260, "HSE06": 266}, "4 O (21 values)": {"r²SCAN": 210, "LAK": 218, "HSE06": 225}, "5 O (3 values)": {"r²SCAN": 128, "LAK": 133, "HSE06": 138}}}, "the size of ¹¹⁵In's C_Q at the most changed metal within 4 Å at charge +2, in MHz": {"values": 24, "how_many_of_those_are_of_a_form_that": {"lies over another that a wider search found at its site": 5, "leaves a lasting rearrangement of the film": 9, "relaxes to another structure in HSE06": 1}, "mean": {"r²SCAN": 250, "LAK": 247, "HSE06": 265}, "standard_deviation": {"r²SCAN": 71, "LAK": 70, "HSE06": 75}, "least": {"r²SCAN": 136, "LAK": 133, "HSE06": 145}, "most": {"r²SCAN": 418, "LAK": 412, "HSE06": 443}, "mean_by_the_atom's_neighbours,_or_for_a_hydroxyl's_H_by_its_O's": {"4 O (5 values)": {"r²SCAN": 233, "LAK": 230, "HSE06": 250}, "5 O (16 values)": {"r²SCAN": 264, "LAK": 261, "HSE06": 280}, "6 O (3 values)": {"r²SCAN": 200, "LAK": 199, "HSE06": 211}}}, "the size of ¹⁷O's C_Q at the most changed O within 4 Å at charge +2, in MHz": {"values": 35, "how_many_of_those_are_of_a_form_that": {"lies over another that a wider search found at its site": 11, "leaves a lasting rearrangement of the film": 13, "relaxes to another structure in HSE06": 1}, "mean": {"r²SCAN": 3.15, "LAK": 2.94, "HSE06": 3.31}, "standard_deviation": {"r²SCAN": 1.29, "LAK": 1.16, "HSE06": 1.36}, "least": {"r²SCAN": 1.38, "LAK": 1.26, "HSE06": 1.49}, "most": {"LAK": 5.48, "HSE06": 6.26}, "mean_by_the_atom's_neighbours,_or_for_a_hydroxyl's_H_by_its_O's": {"In2Zn (4 values)": {"r²SCAN": 5.2, "LAK": 4.8, "HSE06": 5.47}, "In2Zn2 (3 values)": {"r²SCAN": 2.12, "LAK": 2.01, "HSE06": 2.24}, "In3 (4 values)": {"r²SCAN": 4.18, "LAK": 3.78, "HSE06": 4.46}, "In3Zn (9 values)": {"r²SCAN": 2.4, "LAK": 2.28, "HSE06": 2.5}, "In4 (12 values)": {"r²SCAN": 2.74, "LAK": 2.57, "HSE06": 2.89}}}, "the size of ¹⁷O's C_Q at the most changed O within 4 Å at charge 0, in MHz": {"values": 23, "how_many_of_those_are_of_a_form_that": {"is shallow in r²SCAN, and may ionise in a larger cell": 9, "leaves a lasting rearrangement of the film": 7, "relaxes to another structure in HSE06": 2}, "mean": {"r²SCAN": 3.36, "LAK": 3.14, "HSE06": 3.53}, "standard_deviation": {"r²SCAN": 1.51, "LAK": 1.39, "HSE06": 1.6}, "mean_by_the_atom's_neighbours,_or_for_a_hydroxyl's_H_by_its_O's": {"In3 (7 values)": {"r²SCAN": 5.09, "LAK": 4.72, "HSE06": 5.39}, "In3Zn (6 values)": {"r²SCAN": 2.38, "LAK": 2.23, "HSE06": 2.49}, "In4 (5 values)": {"r²SCAN": 2.57, "LAK": 2.44, "HSE06": 2.7}}}, "the size of ⁶⁷Zn's C_Q at the most changed metal within 4 Å at charge +2, in MHz": {"values": 11, "how_many_of_those_are_of_a_form_that": {"leaves a lasting rearrangement of the film": 4, "lies over another that a wider search found at its site": 6}, "mean": {"r²SCAN": 37.1, "LAK": 37.7, "HSE06": 37.8}, "standard_deviation": {"r²SCAN": 16.6, "LAK": 16.8, "HSE06": 16.7}, "least": {"r²SCAN": 13.3, "LAK": 13.5, "HSE06": 14.1}, "most": {"r²SCAN": 60.0, "LAK": 60.8, "HSE06": 60.6}, "mean_by_the_atom's_neighbours,_or_for_a_hydroxyl's_H_by_its_O's": {"3 O (5 values)": {"r²SCAN": 51.5, "LAK": 52.3, "HSE06": 52.2}, "4 O (5 values)": {"r²SCAN": 27.1, "LAK": 27.6, "HSE06": 27.7}}}}